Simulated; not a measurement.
{"series": "Guests put into the same voids of amorphous ZrB₂, in which only the guest changes", "guest": "Mo", "host": "amorphous ZrB₂", "what": "One extra Mo atom, put in turn into each cell's roomiest void and the roomiest that lies 4.5 Å or more from that, and the lowest way that was found out of the place in which it comes to rest. That can be the site of a host atom, which it has pushed away. These are single hops, often uphill or with neighbours moving too, and not a path across the film.", "method": "Plane-wave PAW DFT in our DFT code, in neutral cells at the host's own lattice, with a Gaussian smearing of 0.1 eV and no vibrational terms. r²SCAN relaxed the atoms to about 0.025 eV/Å, and ran climbing-image elastic bands to 0.06, at the one k-point (¼, ¼, ¼) and without the program's default test that a top has only one unstable direction. Its energies are single points with a search for lower electronic states, on a shifted 2×2×2 mesh, with a smooth cutoff centred on 510 eV, and are extrapolated to no smearing. PBEsol and RPBE have the same structures, scaled to the host's volume in that functional, with no relaxation or search of their own, so a very low barrier can come out negative. They start from r²SCAN's state, or for a foreign guest from V to Ni afresh, with a moment on it.", "search": "The learned potential PET-MAD-S 1.6 let the guest fall, up to six times, to any lower state that it found within 2 Å or behind a barrier under 0.3 eV. It then pulled it in up to 16 directions until it rested in a well 2 Å or more away, and relaxed up to six of those paths. r²SCAN ran up to four of the lowest. From r²SCAN's start, another learned potential then made bands to up to 32 points around the guest, and r²SCAN ran up to three of the lowest. Where r²SCAN met a lower start, both searches proposed again from there, for up to six rounds in all. r²SCAN's lowest band from the last start that moves the guest 1.8 Å or more is given, with any that ends in a well preferred. In 2 of the voids a like guest's result pointed to a much lower path or site, so its path, or its whole structure with this guest in its place, was tried too, with more rounds from any lower start. ", "definitions": "The solution energy is the cell's with the guest, less the host's and that of an atom of the guest's element. Where the host relaxed to a lower state once the guest was taken out, that state is the reference (host_settled_by_eV). The barrier is the path's top over its start, and the top over the element is the sum of those two. Any settling of the glass along the path counts in its top and end. Where the guest's resting place includes the chief moves of a still lower state, which the same cell reached once a guest was taken out in another run, that one is the reference (host_settled_in_another_run_by_eV). An element's reference is its crystal, relaxed in each functional: body-centred cubic Mo. A rate is (kT/h) exp(−barrier/kT), with that prefactor assumed, for a guest that is already at the start. It ignores the hop back, and so is no rate of diffusion. Neighbours lie within 0.45 Å of the sum of the two covalent radii. Charges and volumes are Bader's, and are null where the program warned of unstable basins at or beside the guest, and for Be, whose charges proved erratic. Moments are Hirshfeld's, and in a host that is otherwise no magnet a small one on the cell alone may be an artefact. atoms_near lists those within 3.6 Å of the guest, by their x, y and z from it in Å. band is at the one k-point, and gives each image's distance of the guest from its start in Å, and its energy in eV. Of the other bands, an unfinished one was usually stopped as too high, so its top is no saddle, and one to no well ends under 0.05 eV below its top. band's_warnings are the program's own codes. estimated_change_at_a_relaxed_volume_eV comes from the pressures and the bulk modulus, and isn't included in any value.", "lab_check": "This missed its check. It rests on three loose measurements of Cu's activation energy, with a mark of 25% on average. The last probably includes the energy of solution, and our mean top over the element is 58% under it. We found no value that we could use for amorphous Ta–N, Ta–Si–N, Ti–Si–N, W–N or a carbide. In 32 scored cases in metallic glasses the same barrier was on average 53% off, and too low in all. So these single hops' barriers and rates shouldn't be taken for those of long-range diffusion. No solution energy was checked.", "known_errors": "Sites differ, so in nitrides and carbides a case's mean solution energy has a standard error of about 0.24 eV (34% of its typical size), and its mean barrier one of 0.23 eV (18%). In other hosts those are 0.16 eV (26%) and 0.18 eV (16%). A missed path leaves a barrier too high, and a missed site leaves a solution energy too high and usually its barrier too low. A settling of the glass that no run exposed counts as binding, and leaves a solution energy too low. The later rounds of the search lowered the first round's top by over 0.1 eV in 161 of 791 voids. In 5% of hops the motion across the top is chiefly the host's, so the barrier of the guest's own step may differ. In 15 cases, a search twice as hard from another seed moved 90 solution energies by a mean of 0.24 eV (31% of their mean size): 22 down and 14 up by over 0.1 eV, and at worst by 2.0. It moved 88 barriers by a mean of 0.29 eV (22% of their mean size): 22 down and 24 up by over 0.1 eV, and at worst by 2.5. It moved those 15 cases' mean barriers by a mean of 0.16 eV (12% of their mean size). Going from the one k-point to the mesh moved 1309 barriers of voids and vacancies by a mean of 0.05 eV (5% of their mean size), and a 3×3×3 mesh then moved 16 voids' barriers by a mean of 0.02 eV (1% of their mean size). VASP's r²SCAN, on the same structures, differed from 23 barriers by a mean of 0.005 eV (0.5% of their mean size). The test of a top's order left 13 voids' barriers unchanged, 12 of them in metallic glasses. Three more, in trial cells of nitrides, gave no comparison, as the repeat found a lower start. No larger cell was tried.", "the_host": {"cells": "3 periodic cells with no surface, chosen from four or five for a low energy and no strong Bragg peak, though so small a cell can be partly ordered or demixed. Learned potentials quenched them from the melt (NEP89, under 1 GPa, at about 9 and 40 K/ps). The learned PET-MAD-S 1.6 annealed each briefly and kept whichever of 600 or more local disturbances, swaps of unlike atoms among them, lowered it, and r²SCAN relaxed it to about zero stress. Such a glass can still settle further, and a deposited film can be more porous, less pure or crystalline.", "atoms_in_a_cell": {"B": 80, "Zr": 40}, "in_r²SCAN_without_spin": {"density_g_cm3": 5.58, "one_cell's_rough_bulk_modulus_GPa": 190, "states_at_the_Fermi_level_per_eV_and_atom": 0.25, "mean_Bader_charges_e": {"B": -0.79, "Zr": 1.57}}}, "over_the_voids": {"solution_energy_eV": {"count": 6, "mean": {"PBEsol": 0.15, "RPBE": 0.27}, "r²SCAN's_range": [-0.37], "r²SCAN's_standard_error": 0.18, "methods'_agreement_beyond_0.05_eV": {"on_each_member's_sign": {"agree": 5, "disagree": 0, "too_close_to_tell": 1}, "on_each_pair's_order": {"agree": 12, "disagree": 1, "too_close_to_tell": 2}}}, "barrier_eV": {"count": 6, "mean": {"r²SCAN": 2.59, "PBEsol": 2.76, "RPBE": 2.51}, "r²SCAN's_standard_error": 0.47, "methods'_agreement_beyond_0.05_eV": {"on_each_member's_sign": {"agree": 6, "disagree": 0}, "on_each_pair's_order": {"agree": 15, "disagree": 0}}}, "top_over_the_element_eV": {"count": 6, "mean": {"r²SCAN": 2.93, "PBEsol": 2.91, "RPBE": 2.78}, "r²SCAN's_standard_error": 0.36, "methods'_agreement_beyond_0.05_eV": {"on_each_member's_sign": {"agree": 6, "disagree": 0}, "on_each_pair's_order": {"agree": 14, "disagree": 1}}}}, "voids": [{"cell": 1, "took_the_site_of_a_host_atom": "B", "doubts": ["Some of these results are doubtful; see the notes after them."], "barrier_eV": {"PBEsol": 4.24, "RPBE": 3.83}, "end_over_start_eV": {"PBEsol": 4.29, "RPBE": 3.83}, "log10_of_the_hop's_rate_per_s": {"100 °C": {"r²SCAN": -40.0, "PBEsol": -44.4, "RPBE": -38.8, "spread": 5.6}, "400 °C": {"r²SCAN": -16.1, "PBEsol": -18.6, "RPBE": -15.5, "spread": 3.1}}, "in_r²SCAN": {"start's_distance_from_the_void_Å": 1.2, "at_the_start": {"neighbours": {"B": {"count": 6, "shortest_Å": 2.16, "mean_Å": 2.36}, "Zr": {"count": 8, "shortest_Å": 2.74, "mean_Å": 3.07}}, "charge_e": 0.32, "volume_Å³": 15.8, "moment_μB": 0.0}, "host_atoms_displaced_over_1_Å_at_the_start": {"B": 1}, "rise_in_the_cell's_pressure_on_insertion_GPa": 2.45, "estimated_change_at_a_relaxed_volume_eV": {"solution_energy": -0.14, "barrier": -0.26}, "at_the_top": {"neighbours": {"B": {"count": 5, "shortest_Å": 2.09, "mean_Å": 2.38}, "Zr": {"count": 8, "shortest_Å": 2.67, "mean_Å": 3.18}}, "charge_e": 0.15, "volume_Å³": 18.2, "moment_μB": 0.0}, "moving_most_across_the_top": "the guest", "at_the_end": {"neighbours": {"B": {"count": 5, "shortest_Å": 2.11, "mean_Å": 2.32}, "Zr": {"count": 7, "shortest_Å": 2.62, "mean_Å": 3.11}}, "charge_e": 0.07, "volume_Å³": 17.9, "moment_μB": 0.0}, "jump_Å": 2.36, "neighbours_left_behind": 7, "other_atoms_that_moved_over_1_Å": ["Zr 1.1"], "band": [[0.0, 0.0], [0.1, 0.49], [0.1, 1.53], [0.2, 2.07], [0.5, 2.59], [0.9, 2.77], [1.1, 2.9], [1.2, 3.28], [1.4, 3.56], [1.9, 3.92], [2.4, 3.81]], "other_bands'_tops_eV": ["3.94", "6.09 (unfinished)", "6.24 (unfinished)"], "moved_with_spin": false, "rise_in_the_cell's_pressure_from_start_to_top_GPa": 1.76}, "notes_on_the_results": {"doubts": ["The end lies under 0.05 eV below the top, on the band or in the single points, so the guest may fall straight back."]}}, {"cell": 1, "took_the_site_of_a_host_atom": "B", "solution_energy_eV": {"r²SCAN": 0.03, "PBEsol": -0.1, "RPBE": -0.02}, "barrier_eV": {"r²SCAN": 3.54, "PBEsol": 3.66, "RPBE": 3.45}, "top_over_the_element_eV": {"r²SCAN": 3.57, "PBEsol": 3.56, "RPBE": 3.43}, "end_over_start_eV": {"r²SCAN": 1.71, "PBEsol": 1.79, "RPBE": 1.66}, "log10_of_the_hop's_rate_per_s": {"100 °C": {"r²SCAN": -35.0, "PBEsol": -36.6, "RPBE": -33.7, "spread": 2.9}, "400 °C": {"r²SCAN": -13.4, "PBEsol": -14.3, "RPBE": -12.7, "spread": 1.6}}, "in_r²SCAN": {"start's_distance_from_the_void_Å": 1.5, "at_the_start": {"neighbours": {"B": {"count": 7, "shortest_Å": 2.22, "mean_Å": 2.44}, "Zr": {"count": 7, "shortest_Å": 2.76, "mean_Å": 3.05}}, "charge_e": 0.28, "volume_Å³": 16.7, "moment_μB": 0.0}, "host_atoms_displaced_over_1_Å_at_the_start": {"B": 2}, "rise_in_the_cell's_pressure_on_insertion_GPa": 1.91, "estimated_change_at_a_relaxed_volume_eV": {"solution_energy": -0.09, "barrier": -0.08}, "at_the_top": {"neighbours": {"B": {"count": 6, "shortest_Å": 2.2, "mean_Å": 2.44}, "Zr": {"count": 7, "shortest_Å": 2.43, "mean_Å": 3.15}}, "charge_e": null, "moment_μB": 0.0, "atoms_near": "B -1.43 -0.16 -1.66; B -2.01 0.14 0.95; B 0.00 -0.17 -2.32; Zr 1.02 2.17 0.36; B -1.01 0.40 2.31; B 1.47 0.77 -2.04; Zr -1.53 -2.19 0.16; B 0.82 0.54 2.49; B -2.78 0.06 -0.80; Zr 1.63 -1.94 -1.47; B 2.88 0.54 -1.00; Zr -2.33 2.40 -0.24; Zr -0.46 2.40 -2.33; Zr 3.32 -0.14 1.33"}, "moving_most_across_the_top": "B, 2.2 Å from the guest", "at_the_end": {"neighbours": {"B": {"count": 5, "shortest_Å": 2.13, "mean_Å": 2.26}, "Zr": {"count": 7, "shortest_Å": 2.71, "mean_Å": 2.93}}, "charge_e": -0.15, "volume_Å³": 18.0, "moment_μB": 0.0}, "jump_Å": 3.55, "neighbours_left_behind": 11, "other_atoms_that_moved_over_1_Å": ["B 2.2", "B 2.0", "B 1.1"], "band": [[0.0, 0.0], [0.1, 0.28], [0.2, 0.77], [0.6, 1.45], [1.0, 1.54], [1.3, 1.73], [2.0, 2.93], [2.4, 3.4], [2.9, 2.9], [3.5, 2.38], [3.5, 1.59]], "other_bands'_tops_eV": ["3.64", "5.20", "2.97 (to no well)", "5.48 (unfinished)", "6.19 (unfinished)", "6.21 (unfinished)"], "proposed_paths_that_gave_no_band": 1, "moved_with_spin": false, "rise_in_the_cell's_pressure_from_start_to_top_GPa": 0.79}}, {"cell": 2, "solution_energy_eV": {"r²SCAN": 0.6, "PBEsol": 0.37, "RPBE": 0.49}, "barrier_eV": {"r²SCAN": 1.56, "PBEsol": 1.82, "RPBE": 1.6}, "top_over_the_element_eV": {"r²SCAN": 2.15, "PBEsol": 2.19, "RPBE": 2.08}, "end_over_start_eV": {"r²SCAN": 0.59, "PBEsol": 0.83, "RPBE": 0.73}, "log10_of_the_hop's_rate_per_s": {"100 °C": {"r²SCAN": -8.1, "PBEsol": -11.7, "RPBE": -8.7, "spread": 3.6}, "400 °C": {"r²SCAN": 1.5, "PBEsol": -0.5, "RPBE": 1.2, "spread": 2.0}}, "in_r²SCAN": {"start's_distance_from_the_void_Å": 0.7, "at_the_start": {"neighbours": {"B": {"count": 4, "shortest_Å": 2.25, "mean_Å": 2.32}, "Zr": {"count": 8, "shortest_Å": 2.66, "mean_Å": 3.11}}, "charge_e": -0.18, "volume_Å³": 18.7, "moment_μB": 0.0}, "host_atoms_displaced_over_1_Å_at_the_start": {"B": 1}, "rise_in_the_cell's_pressure_on_insertion_GPa": 1.59, "estimated_change_at_a_relaxed_volume_eV": {"solution_energy": -0.06, "barrier": -0.09}, "at_the_top": {"neighbours": {"B": {"count": 4, "shortest_Å": 2.29, "mean_Å": 2.38}, "Zr": {"count": 7, "shortest_Å": 2.51, "mean_Å": 3.03}}, "charge_e": 0.0, "volume_Å³": 17.4, "moment_μB": 0.0}, "moving_most_across_the_top": "the guest", "at_the_end": {"neighbours": {"B": {"count": 6, "shortest_Å": 2.19, "mean_Å": 2.33}, "Zr": {"count": 7, "shortest_Å": 2.46, "mean_Å": 2.99}}, "charge_e": 0.15, "volume_Å³": 15.7, "moment_μB": 0.0}, "jump_Å": 2.4, "neighbours_left_behind": 7, "other_atoms_that_moved_over_1_Å": ["B 1.9", "B 1.7", "B 1.1"], "band": [[0.0, 0.0], [0.0, 0.04], [0.1, 0.91], [0.1, 1.16], [0.2, 0.3], [0.5, 0.47], [0.7, 1.36], [1.1], [1.6, 1.62], [2.2, 1.07], [2.4, 0.78]], "other_bands'_tops_eV": ["2.21", "3.02 (unfinished)", "3.18 (unfinished)"], "moved_with_spin": false, "rise_in_the_cell's_pressure_from_start_to_top_GPa": 0.93}}, {"cell": 2, "took_the_site_of_a_host_atom": "B", "solution_energy_eV": {"r²SCAN": 0.5, "PBEsol": 0.55, "RPBE": 0.53}, "barrier_eV": {"r²SCAN": 2.24, "PBEsol": 2.63, "RPBE": 2.17}, "top_over_the_element_eV": {"r²SCAN": 2.74, "PBEsol": 3.18, "RPBE": 2.7}, "end_over_start_eV": {"PBEsol": 1.12}, "log10_of_the_hop's_rate_per_s": {"100 °C": {"r²SCAN": -17.4, "PBEsol": -22.6, "RPBE": -16.4, "spread": 6.2}, "400 °C": {"r²SCAN": -3.6, "PBEsol": -6.5, "RPBE": -3.1, "spread": 3.4}}, "in_r²SCAN": {"start's_distance_from_the_void_Å": 2.9, "at_the_start": {"neighbours": {"B": {"count": 8, "shortest_Å": 2.04, "mean_Å": 2.32}, "Zr": {"count": 5, "shortest_Å": 2.84, "mean_Å": 3.0}}, "charge_e": 0.64, "volume_Å³": 14.2, "moment_μB": 0.0}, "host_atoms_displaced_over_1_Å_at_the_start": {"B": 5, "Zr": 1}, "rise_in_the_cell's_pressure_on_insertion_GPa": 2.22, "estimated_change_at_a_relaxed_volume_eV": {"solution_energy": -0.12, "barrier": -0.26}, "at_the_top": {"neighbours": {"B": {"count": 7, "shortest_Å": 2.05, "mean_Å": 2.19}, "Zr": {"count": 5, "shortest_Å": 2.64, "mean_Å": 3.09}}, "charge_e": null, "moment_μB": 0.0}, "moving_most_across_the_top": "B, 2.0 Å from the guest", "at_the_end": {"neighbours": {"B": {"count": 6, "shortest_Å": 2.14, "mean_Å": 2.37}, "Zr": {"count": 6, "shortest_Å": 2.51, "mean_Å": 2.9}}, "charge_e": 0.31, "volume_Å³": 15.0, "moment_μB": 0.0}, "jump_Å": 2.46, "neighbours_left_behind": 9, "other_atoms_that_moved_over_1_Å": ["B 2.0"], "band": [[0.0, 0.0], [0.1, 0.03], [0.3, 0.33], [0.7, 1.23], [0.9, 2.25], [1.2, 1.7], [1.6, 1.56], [2.0, 1.47], [2.5, 0.88]], "other_bands'_tops_eV": ["2.31", "3.96 (unfinished)", "5.07 (unfinished)", "5.12 (unfinished)"], "moved_with_spin": false, "rise_in_the_cell's_pressure_from_start_to_top_GPa": 1.82}}, {"cell": 3, "barrier_eV": {"PBEsol": 1.01, "RPBE": 1.0}, "end_over_start_eV": {"PBEsol": 0.67, "RPBE": 0.72}, "log10_of_the_hop's_rate_per_s": {"100 °C": {"r²SCAN": -1.6, "PBEsol": -0.8, "RPBE": -0.6, "spread": 1.0}, "400 °C": {"r²SCAN": 5.1, "PBEsol": 5.6, "RPBE": 5.7, "spread": 0.6}}, "host_settled_by_eV": {"r²SCAN": 0.3}, "in_r²SCAN": {"start's_distance_from_the_void_Å": 1.0, "at_the_start": {"neighbours": {"B": {"count": 8, "shortest_Å": 2.0, "mean_Å": 2.39}, "Zr": {"count": 7, "shortest_Å": 2.56, "mean_Å": 3.03}}, "charge_e": 0.32, "volume_Å³": 14.3, "moment_μB": 0.0}, "host_atoms_displaced_over_1_Å_at_the_start": {"B": 1}, "rise_in_the_cell's_pressure_on_insertion_GPa": 1.54, "estimated_change_at_a_relaxed_volume_eV": {"solution_energy": -0.13, "barrier": -0.04}, "at_the_top": {"neighbours": {"B": {"count": 6, "shortest_Å": 2.19, "mean_Å": 2.37}, "Zr": {"count": 6, "shortest_Å": 2.72, "mean_Å": 3.14}}, "charge_e": 0.46, "volume_Å³": 16.3, "moment_μB": 0.0, "atoms_near": "B 1.62 -0.24 1.45; B 2.18 -0.41 -0.16; B -1.83 -1.00 -0.91; B 0.37 0.64 2.20; B -0.53 -2.05 -1.18; Zr -1.18 2.07 -1.30; B 2.45 1.27 -0.61; B 1.24 2.21 -1.33; Zr 1.24 -2.50 0.66; B -1.18 1.52 2.16; Zr -2.89 -0.10 0.94; B -1.21 -0.02 2.95; Zr -1.04 -0.42 -3.07; B 0.61 1.43 -2.88; Zr 2.11 -0.60 -2.55; B -2.97 0.14 -1.58; B 3.11 -1.01 1.16; Zr -1.94 -2.92 0.70"}, "moving_most_across_the_top": "the guest", "at_the_end": {"neighbours": {"B": {"count": 8, "shortest_Å": 2.14, "mean_Å": 2.39}, "Zr": {"count": 5, "shortest_Å": 2.68, "mean_Å": 3.04}}, "charge_e": 0.49, "volume_Å³": 15.3, "moment_μB": 0.0}, "jump_Å": 2.93, "neighbours_left_behind": 9, "other_atoms_that_moved_over_1_Å": ["Zr 1.7"], "band": [[0.0, 0.0], [0.4, 0.59], [0.9, 1.0], [1.3, 1.26], [1.8, 1.05], [2.3], [2.9, 1.02]], "other_bands'_tops_eV": ["1.70", "1.93", "1.90 (unfinished)", "2.13 (unfinished)"], "moved_with_spin": false, "rise_in_the_cell's_pressure_from_start_to_top_GPa": 0.29}}, {"cell": 3, "barrier_eV": {"r²SCAN": 3.23, "PBEsol": 3.2, "RPBE": 3.05}, "end_over_start_eV": {"r²SCAN": 2.28, "PBEsol": 2.05, "RPBE": 2.19}, "log10_of_the_hop's_rate_per_s": {"100 °C": {"r²SCAN": -30.7, "PBEsol": -30.3, "RPBE": -28.2, "spread": 2.5}, "400 °C": {"r²SCAN": -11.0, "PBEsol": -10.8, "RPBE": -9.7, "spread": 1.3}}, "host_settled_in_another_run_by_eV": {"r²SCAN": 0.2}, "in_r²SCAN": {"start's_distance_from_the_void_Å": 0.9, "at_the_start": {"neighbours": {"B": {"count": 7, "shortest_Å": 2.21, "mean_Å": 2.32}, "Zr": {"count": 7, "shortest_Å": 2.67, "mean_Å": 3.1}}, "charge_e": 0.42, "volume_Å³": 14.8, "moment_μB": 0.0}, "host_atoms_displaced_over_1_Å_at_the_start": {"B": 1}, "rise_in_the_cell's_pressure_on_insertion_GPa": 1.07, "estimated_change_at_a_relaxed_volume_eV": {"solution_energy": -0.07, "barrier": -0.08}, "at_the_top": {"neighbours": {"B": {"count": 7, "shortest_Å": 2.0, "mean_Å": 2.26}, "Zr": {"count": 7, "shortest_Å": 2.65, "mean_Å": 3.1}}, "charge_e": 0.36, "volume_Å³": 14.2, "moment_μB": 0.0}, "moving_most_across_the_top": "B, 2.0 Å from the guest", "at_the_end": {"neighbours": {"B": {"count": 6, "shortest_Å": 2.07, "mean_Å": 2.36}, "Zr": {"count": 6, "shortest_Å": 2.56, "mean_Å": 2.85}}, "charge_e": -0.01, "volume_Å³": 15.7, "moment_μB": 0.0}, "jump_Å": 2.67, "neighbours_left_behind": 10, "other_atoms_that_moved_over_1_Å": ["B 2.1", "B 1.0"], "band": [[0.0, 0.0], [0.4, 3.33], [0.7, 2.92], [0.3, 2.76], [0.9, 2.5], [1.9, 2.25], [2.2, 1.63], [2.2, 0.78], [2.0, 0.78], [1.9, 0.73], [2.7, 2.43]], "band's_warnings": ["neb_end_point"], "other_bands'_tops_eV": ["3.45", "3.30 (to no well)", "3.99 (unfinished)", "4.12 (unfinished)", "4.31 (unfinished)", "4.49 (unfinished)", "4.95 (unfinished)"], "moved_with_spin": false, "rise_in_the_cell's_pressure_from_start_to_top_GPa": 0.77}}], "run_times": ["a search for paths on the learned potential PET-MAD-S 1.6 (121 atoms): 3,972 s on 16 vCPUs (AMD EPYC).", "r²SCAN relaxations and elastic bands in our DFT code, for a guest in a void, 22 runs (121 atoms): 23 to 92 s each on one H200.", "searches for saddles and their ends with a learned potential, and not DFT, 12 runs (121 atoms): 22 to 144 s each on one shared H100.", "searches for lower electronic states, and single points in r²SCAN, PBEsol and RPBE, in our DFT code, 6 runs (120 to 121 atoms): 20 to 63 s each on one H200.", "a search for paths on the learned potential PET-MAD-S 1.6, 4 runs (121 atoms): 2,232 to 3,587 s each on 4 vCPUs (AMD EPYC).", "r²SCAN relaxations and elastic bands in our DFT code, for a guest in a void, 4 runs (121 atoms): 29 to 42 s each on one H100.", "searches for lower electronic states, and single points in r²SCAN, PBEsol and RPBE, in our DFT code, 4 runs (120 to 121 atoms): 23 to 57 s each on one H100.", "r²SCAN relaxation of an element's crystal in our DFT code (1 atoms): 9 s on 8 vCPUs (AMD EPYC).", "PBEsol relaxation of an element's crystal in our DFT code (1 atoms): 7 s on 8 vCPUs (AMD EPYC).", "RPBE relaxation of an element's crystal in our DFT code (1 atoms): 6 s on 8 vCPUs (AMD EPYC)."]}